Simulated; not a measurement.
{"formula": "Ba2AgSi3", "space_group": "Fddd", "property": "point defect", "of": {"defect": "B on Si's site", "site": ["Si", "16f", 0.125, 0.4653, 0.125]}, "method": {"name": "r²SCAN supercell at one k-point, searched from several starting structures in PBEsol, corrected for its size, and set against HSE06's band edges", "program": "VASP 6.6.1, with our DFT code for the band edges and the permittivity, and pydefect 0.10.1 for the correction", "known_error": "Twenty-four acceptors' levels were 0.26 eV from measured ones on average, and mostly too deep; formation energies were 0.5 eV off for Schottky and Frenkel pairs, nearly all in halides, and a like calculation of neutral oxygen vacancies was 0.8 eV off; those tests had no host whose gap r²SCAN closes."}, "notes": ["Aligned by the mean electrostatic potential, HSE06's valence-band top lies 0.11 eV below r²SCAN's, and its conduction-band bottom 0.02 eV below r²SCAN's, whose gap is 0.07 eV with the supercell's settings. Unless it is said below, a deep level stays put while those edges move, so its depth changes by that edge's shift.", "The remaining notes are on the crystal's structure and ground state.", "In an intermetallic compound, boride, carbide or silicide of a transition metal, the gap in r²SCAN can be too wide as well as too narrow."], "caution": "Some of these results are doubtful; see the notes after them.", "structure": {"origin_choice": 2, "cell": {"a": 8.615, "b": 14.934, "c": 19.893}, "sites": [["Ba", "16g", 0.125, 0.125, 0.0006], ["Ba", "16g", 0.125, 0.125, 0.5004], ["Ag", "16f", 0.125, 0.292, 0.125], ["Si", "16f", 0.125, 0.4653, 0.125], ["Si", "32h", 0.114, 0.2953, 0.878]], "relaxed_in": "r²SCAN", "starting_structure": "a measured one from the Crystallography Open Database"}, "values": {"host_band_gap_eV": 0.17, "stable_charges": [0], "further_charges_may_be_stable": true, "transition_levels": [], "formation_energy_with_fermi_level_at_valence_band_top_eV": {"+1": 1.75, "0": 1.55, "-1": 1.78}, "formation_energy_with_fermi_level_in_mid_gap_eV": 1.55, "growth_for_these_energies": {"favours_the_defect": "most", "chemical_potentials_from_elements_at_0_K_eV": {"B": -0.53, "Si": -0.72}, "in_equilibrium_with": ["solid BaAg₂ from the Materials Project", "solid BaB₆ from the Materials Project", "solid BaSi from the Materials Project"]}, "unpaired_electrons": {"0": 1}}, "ground_state": {"method": "r²SCAN", "program": "our DFT code", "energy_above_hull_meV_per_atom": 0, "magnetic_order": "none"}, "notes_on_the_results": {"notes": ["Charges from +1 to −1 were calculated, in a supercell of 72 atoms whose images lie 12.4 Å apart. There, at one mean-value k-point, away from Γ, VASP relaxed nine defect structures with PBEsol, and then, with r²SCAN, the best at each charge that the defect held. A relaxation stops, often at its first step in the second functional, once it is predicted to gain under 4 meV more in the first or 8 meV in the second, and that gain is counted. One that runs out of steps may have up to 50 meV left. The size correction (after Kumagai and Oba) uses a static permittivity of 27 to 41 by axis, from our DFT code's perturbation theory with r²SCAN. That functional gives this crystal a direct gap of only 0.11 eV, so the permittivity is a rough one, from a coarse k-mesh that avoids the points of high symmetry. Of two sites it is on the one that is lowest at a charge of −1, by 0.01 eV in PBEsol. Its other charges were started only there, and on another site its levels may differ.", "The defect is neutral at every Fermi level, with no level in the gap. No positive state was found to be stable in the gap (though the crossing (+1/0) lies only 0.20 eV inside the valence band). No negative state was found to be stable in the gap (though the crossing (0/−1) lies only 0.06 eV inside the conduction band).", "At a charge of 0, with one unpaired electron and 31% of the atoms' spin on one B and one Si, it has 2 Si at 2.05 Å and 1 Ag at 2.43 Å, where Si had 2 Si at 2.38 Å and 1 Ag at 2.59 Å.", "At a charge of +1, where it isn't stable, the last carriers may be the band's own, which only so small a cell holds near the defect. In our runs such a defect very seldom keeps an odd electron at every Fermi level, so another stable charge and its level may well have been missed. Only the nearest neighbours are listed, so longer bonds may be left out.", "The remaining notes are on the crystal's structure and ground state.", "Learned potentials relaxed some other structures of this formula and put them higher, and DFT didn't calculate them, so one may still be lower."]}, "run_times": {"this_property": ["Our DFT code, r²SCAN single point (24 atoms, 3×3×3 k-mesh): 19 s on 4 vCPUs (AMD EPYC).", "Our DFT code, HSE06 single point with band energies, 3 runs (24 atoms, 45 k-points): from 5.8 min (bands at 2 k-points) to 7.0 min (bands at 4 k-points) on 32 vCPUs (AMD EPYC), summing to 19 min.", "Our DFT code, r²SCAN single point with band energies (24 atoms, 45 k-points, bands at 4 k-points): 13 s on 16 vCPUs (AMD EPYC).", "Our DFT code, r²SCAN DFPT permittivity and Born charges with their ground state (24 atoms, 3×3×3 k-mesh): 11 min on 16 vCPUs (AMD EPYC).", "Our DFT code, r²SCAN DFPT Γ-point phonons with their ground state (24 atoms, 3×3×3 k-mesh): 77 min on 16 vCPUs (AMD EPYC).", "pydefect, finite-size charge corrections, 9 runs: 2 to 4 s each on 4 vCPUs (Intel Xeon), summing to 28 s.", "Its runs, timed or not, include those on the perfect crystal, and any on an element, but not those behind its hull of competing phases."]}}